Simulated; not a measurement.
{"formula": "Na5Zr2F13", "space_group": "C2/m", "property": "phonon spectrum", "method": {"name": "harmonic phonons by finite displacements in r²SCAN", "program": "The DFT code for the forces and phonopy 4.13 for the interpolation, with our own scripts for the force constants and sums", "known_error": "In our tests of r²SCAN on insulators without moments, the highest optical frequency at Γ, without any longitudinal shift, was typically 1.3% from the measured one (91 crystals) and the entropy at 298 K 1.2% (62), with nine in ten within about 6 and 4%, but one soft polar mode was 30% too low."}, "notes": ["The force constants are from frozen waves at 6 distinct wavevectors, on a superlattice that is at least 10 Å across.", "The LO–TO splitting is from Born charges and ε∞ found by perturbation theory with r²SCAN.", "The optical frequencies at Γ are without the shift of the longitudinal modes.", "The sums over the modes are given whether or not the crystal survives to each temperature, and leave out anharmonicity and thermal expansion.", "An instability between the calculated wavevectors could be missed, as could a weak one to a uniform strain.", "The Debye temperature is that of a Debye spectrum with the same mean frequency, and can lie far from the usual one, which rests on the sound waves.", "The dispersion's lines are in the reciprocal axes of the conventional cell, and run from Γ up to the wave that doubles the primitive cell. A point with * is interpolated, which is least sure for the lowest branches, and can make a real mode imaginary. At ζ = 0 the longitudinal modes have their shift for that direction.", "Wavevectors q are in the reciprocal axes of the conventional cell.", "The remaining notes are on the crystal's structure and ground state.", "The gap of a halide in r²SCAN is typically 25 to 35% too narrow, by our tests."], "caution": "The crystal's structure or ground state is in some doubt; see the notes after the results.", "values": {"has_imaginary_modes": false, "highest_frequency_cm-1": 599, "optical_frequencies_at_gamma_cm-1": [49, 72, 74, 95, 97, 101, 107, 119, 119, 120, 144, 155, 158, 162, 167, 172, 175, 178, 184, 185, 194, 199, 202, 208, 216, 217, 227, 234, 252, 260, 260, 261, 263, 271, 282, 282, 286, 286, 298, 326, 332, 334, 355, 356, 359, 383, 415, 432, 438, 458, 459, 461, 473, 491, 517, 551, 575], "highest_longitudinal_frequency_at_gamma_cm-1": 599, "frequencies_at_zone_boundary_cm-1": {"q = (1, 0, 1/2)": [26, 62, 69, 74, 80, 83, 87, 89, 89, 95, 122, 124, 128, 134, 148, 153, 164, 168, 168, 169, 170, 183, 196, 196, 198, 204, 205, 208, 211, 236, 238, 243, 244, 256, 273, 274, 281, 282, 285, 285, 292, 314, 317, 342, 344, 357, 359, 372, 383, 406, 415, 439, 462, 471, 471, 479, 540, 552, 559, 580], "q = (0, 0, 1/2)": [34, 41, 56, 58, 60, 71, 89, 95, 101, 110, 111, 119, 124, 132, 153, 159, 161, 168, 170, 171, 181, 185, 185, 193, 203, 208, 208, 212, 218, 236, 247, 247, 249, 269, 272, 273, 276, 281, 286, 288, 299, 309, 322, 330, 347, 353, 358, 360, 376, 422, 430, 439, 456, 458, 475, 479, 530, 541, 558, 592], "q = (1, 0, 0)": [42, 56, 63, 73, 76, 82, 87, 92, 99, 107, 117, 128, 130, 131, 134, 145, 162, 169, 170, 172, 174, 182, 182, 194, 206, 206, 208, 214, 220, 221, 233, 248, 248, 258, 265, 275, 276, 276, 279, 292, 294, 317, 319, 340, 343, 356, 364, 372, 383, 412, 412, 439, 451, 474, 488, 497, 505, 553, 563, 586], "q = (1/2, 1/2, 1/2)": [55, 68, 81, 86, 92, 94, 110, 112, 114, 119, 130, 134, 134, 149, 157, 164, 165, 168, 174, 178, 180, 183, 187, 193, 196, 206, 210, 217, 221, 226, 229, 244, 245, 253, 268, 278, 284, 289, 290, 294, 310, 312, 315, 320, 333, 338, 343, 396, 412, 426, 435, 446, 460, 460, 466, 475, 520, 530, 544, 575], "q = (1/2, 1/2, 0)": [58, 59, 83, 85, 89, 99, 106, 110, 121, 132, 135, 136, 143, 145, 149, 158, 161, 165, 168, 171, 177, 181, 190, 198, 199, 203, 216, 217, 226, 229, 232, 239, 243, 248, 263, 271, 285, 287, 297, 298, 312, 315, 316, 319, 326, 334, 350, 398, 410, 427, 435, 449, 458, 463, 468, 471, 491, 546, 552, 572]}, "dispersion_cm-1": {"(ζ, 0, 0)": {"ζ = 0": [0, 0, 0, 49, 72, 74, 95, 97, 101, 107, 119, 119, 122, 144, 155, 158, 162, 172, 173, 175, 178, 184, 185, 196, 199, 202, 216, 217, 226, 234, 242, 258, 260, 261, 263, 263, 271, 282, 282, 286, 291, 324, 326, 332, 341, 355, 356, 359, 383, 415, 432, 443, 458, 459, 464, 473, 517, 551, 563, 587], "ζ = 1/2*": [30, 39, 51, 69, 70, 75, 90, 94, 97, 103, 116, 122, 125, 132, 147, 154, 165, 170, 174, 178, 178, 181, 187, 191, 204, 205, 210, 211, 224, 231, 234, 251, 252, 258, 267, 272, 275, 277, 278, 290, 293, 320, 323, 337, 343, 355, 361, 362, 385, 410, 424, 440, 450, 466, 478, 492, 509, 552, 563, 587], "ζ = 1": [42, 56, 63, 73, 76, 82, 87, 92, 99, 107, 117, 128, 130, 131, 134, 145, 162, 169, 170, 172, 174, 182, 182, 194, 206, 206, 208, 214, 220, 221, 233, 248, 248, 258, 265, 275, 276, 276, 279, 292, 294, 317, 319, 340, 343, 356, 364, 372, 383, 412, 412, 439, 451, 474, 488, 497, 505, 553, 563, 586]}, "(0, ζ, 0)": {"ζ = 0": [0, 0, 0, 49, 74, 85, 95, 97, 101, 107, 119, 119, 120, 144, 155, 158, 162, 167, 172, 177, 178, 184, 185, 194, 199, 206, 208, 216, 217, 227, 252, 253, 260, 260, 261, 264, 282, 282, 282, 286, 298, 299, 326, 332, 334, 355, 359, 363, 383, 417, 432, 438, 458, 461, 473, 491, 517, 551, 570, 575], "ζ = 1/2*": [57, 71, 73, 83, 87, 96, 110, 114, 124, 129, 131, 136, 144, 147, 159, 159, 161, 162, 165, 170, 171, 181, 185, 193, 203, 210, 213, 217, 224, 230, 234, 239, 246, 247, 266, 267, 278, 294, 295, 296, 313, 315, 317, 320, 326, 334, 350, 401, 410, 425, 436, 443, 457, 458, 466, 480, 501, 545, 550, 571], "ζ = 1": [42, 56, 63, 73, 76, 82, 87, 92, 99, 107, 117, 128, 130, 131, 134, 145, 162, 169, 170, 172, 174, 182, 182, 194, 206, 206, 208, 214, 220, 221, 233, 248, 248, 258, 265, 275, 276, 276, 279, 292, 294, 317, 319, 340, 343, 356, 364, 372, 383, 412, 412, 439, 451, 474, 488, 497, 505, 553, 563, 586]}, "(0, 0, ζ)": {"ζ = 0": [0, 0, 0, 49, 72, 74, 97, 101, 102, 107, 119, 119, 124, 144, 155, 158, 162, 170, 172, 175, 178, 184, 185, 194, 199, 202, 211, 216, 217, 234, 235, 254, 260, 261, 263, 271, 282, 282, 283, 286, 296, 313, 326, 332, 344, 355, 356, 359, 383, 415, 432, 438, 458, 459, 473, 487, 517, 551, 552, 595], "ζ = 1/4*": [21, 29, 46, 52, 68, 72, 83, 97, 103, 107, 113, 122, 129, 142, 154, 158, 160, 168, 174, 175, 177, 181, 186, 190, 203, 205, 210, 214, 217, 235, 240, 249, 255, 266, 267, 272, 280, 281, 285, 286, 298, 311, 325, 330, 346, 354, 357, 359, 380, 418, 431, 439, 457, 459, 474, 483, 523, 546, 556, 594], "ζ = 1/2": [34, 41, 56, 58, 60, 71, 89, 95, 101, 110, 111, 119, 124, 132, 153, 159, 161, 168, 170, 171, 181, 185, 185, 193, 203, 208, 208, 212, 218, 236, 247, 247, 249, 269, 272, 273, 276, 281, 286, 288, 299, 309, 322, 330, 347, 353, 358, 360, 376, 422, 430, 439, 456, 458, 475, 479, 530, 541, 558, 592]}}, "density_of_states": {"bin_width_cm-1": 40, "percent_of_modes": [1, 5, 11, 10, 14, 11, 9, 10, 7, 3, 5, 6, 3, 4, 2]}, "mean_frequency_cm-1": 258, "mean_frequency_by_element_cm-1": {"Na": 185, "Zr": 254, "F": 287}, "debye_temperature_of_the_mean_frequency_K": 495, "widest_gap_cm-1": 0, "zero_point_energy_meV_per_atom": 48.0, "vibrational_free_energy_meV_per_atom": {"50 K": 48, "100 K": 45, "200 K": 32, "298 K": 10, "600 K": -97, "1000 K": -297}, "vibrational_entropy_J_per_K_mol_atoms": {"50 K": 2.0, "100 K": 7.1, "200 K": 17.4, "298 K": 25.5, "600 K": 41.5, "1000 K": 53.9}, "isochoric_heat_capacity_J_per_K_mol_atoms": {"50 K": 4.3, "100 K": 11.0, "200 K": 18.5, "298 K": 21.5, "600 K": 24.0, "1000 K": 24.6}, "isochoric_specific_heat_at_298_K_J_per_g_K": 0.789, "mean_on_site_force_constant_N_per_m": {"Na": 51, "Zr": 497, "F": 115}, "rms_displacement_along_one_axis_at_298_K_Å": {"Na": 0.127, "Zr": 0.086, "F": 0.132}, "rms_displacement_along_one_axis_at_0_K_Å": {"Na": 0.068, "Zr": 0.036, "F": 0.067}, "rms_displacement_by_axis_at_298_K_Å": {"Na": {"a": 0.125, "b": 0.121, "c": 0.133}, "Zr": {"a": 0.086, "b": 0.094, "c": 0.08}, "F": {"a": 0.132, "b": 0.137, "c": 0.128}}}, "structure": {"cell": {"a": 11.559, "b": 5.485, "c": 8.403, "beta": 97.22}, "sites": [["Na", "2a", 0, 0, 0], ["Na", "4i", 0.1642, 0, 0.4278], ["Na", "4i", 0.2778, 0, 0.8454], ["Zr", "4i", 0.4266, 0, 0.255], ["F", "2d", 0, 0.5, 0.5], ["F", "8j", 0.0623, 0.261, 0.249], ["F", "8j", 0.134, 0.2729, 0.9312], ["F", "8j", 0.1821, 0.2616, 0.6431]], "relaxed_in": "r²SCAN", "starting_structure": "a calculated one from the Materials Project"}, "ground_state": {"method": "r²SCAN", "program": "dft", "energy_above_hull_meV_per_atom": 0, "magnetic_order": "none"}, "notes_on_the_results": {"notes": ["The zone's boundary is listed only where a wave doubles the cell. The softest mode there has 73% of its kinetic energy on F and 26% on Zr. F moves furthest.", "The spectrum has no gap wider than 6 cm⁻¹.", "The remaining notes are on the crystal's structure and ground state.", "Learned potentials relaxed some other structures of this formula and put them higher, and DFT didn't calculate them, so one may still be lower."]}, "run_times": {"this_property": ["r²SCAN single point, 149 runs: from 11 s (20 atoms, 48 k-points) to 3.7 min (40 atoms, 24 k-points) on 4 vCPUs, summing to 95 min.", "r²SCAN single point, 7 runs (40 atoms, 24 k-points): 10 to 15 s each on 16 vCPUs (AMD EPYC), summing to 89 s.", "r²SCAN DFPT permittivity and Born charges with their ground state (20 atoms, 36 k-points, further k-points of its own for the field's response): 4 s on one H100 GPU.", "phonopy, phonon spectrum and thermal properties from given force constants (20 atoms): 9 s on 4 vCPUs (AMD EPYC).", "phonopy, phonon density of states from given force constants (20 atoms): 5 s on 4 vCPUs (AMD EPYC).", "phonopy, phonon dispersion from given force constants (20 atoms): 2 s on 4 vCPUs (AMD EPYC).", "Together these used 6.7 vCPU-hours and 4 s of an H100."]}}